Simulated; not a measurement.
{"formula": "YNi3Be2", "space_group": "P6/mmm", "property": "Bader charges", "method": {"name": "r²SCAN, with Bader's analysis of the density", "program": "our DFT code", "known_error": "In our tests on over 100 crystals, our DFT code's and VASP's mean charges of an element differed by 0.01 e in the median, and by about 0.3 e at most, in perchlorates, where our DFT code's match a calculation with all the electrons."}, "notes": ["A Bader charge is not an oxidation state: in a salt it's usually smaller, and in an alloy it also counts how the atoms share the space.", "Our own script averages the atoms' charges, and gives any maximum of the density on a bond between two like atoms of a non-metal or metalloid to those atoms.", "Electrons between the atoms, as in an electride, count as an atom's unless the density has a maximum there."], "values": {"mean_charges_e": {"Y": 1.68, "Ni": -1.49, "Be": 1.39}, "mean_basin_volumes_Å3": {"Y": 14.2, "Ni": 17.7, "Be": 2.9}}, "structure": {"cell": {"a": 4.979, "c": 3.4}, "sites": [["Y", "1a", 0, 0, 0], ["Ni", "3g", 0.5, 0, 0.5], ["Be", "2c", "1/3", "2/3", 0]], "relaxed_in": "r²SCAN", "starting_structure": "a calculated one from the Alexandria database"}, "ground_state": {"method": "r²SCAN", "program": "our DFT code", "energy_above_hull_meV_per_atom": 0, "magnetic_order": "none"}, "run_times": {"this_property": ["Our DFT code, r²SCAN single point with Bader charges (6 atoms, 1,500 k-points): 20 s on 4 vCPUs (Intel Xeon)."]}}